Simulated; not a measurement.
{"formula": "BaTiGe3O9", "space_group": "P-6c2", "property": "band gap under pressure", "method": {"name": "r²SCAN, from cells of slightly less and more volume with the shape and atoms relaxed, at 0 K", "program": "dft", "known_error": "In our tests of r²SCAN on nine mostly stiff crystals without moments, the gap's dE/d ln V was on average 1.0 eV from the measured one and its dE/dP 7 meV per GPa, though a soft crystal's error per GPa can be many times that."}, "notes": ["The remaining notes are on the crystal's structure and ground state.", "In a wide-gap oxide of Ti, V, Nb, Ta, Mo or W, the gap in r²SCAN is typically 0 to 15% below the measured edge of absorption, by our tests."], "structure": {"cell": {"a": 6.825, "c": 10.201}, "sites": [["Ba", "2a", 0, 0, 0], ["Ti", "2c", "1/3", "2/3", 0], ["Ge", "6k", 0.4448, 0.0329, 0.25], ["O", "6k", 0.3929, 0.2634, 0.25], ["O", "12l", 0.1088, 0.4199, 0.1078]], "relaxed_in": "r²SCAN", "starting_structure": "a calculated one from the Materials Project"}, "values": {"gap_slope_with_pressure_meV_per_GPa": 37.8, "gap_slope_with_log_volume_eV": -3.94, "least_direct_gap_slope_with_log_volume_eV": -4.38, "hydrostatic_bulk_modulus_GPa": 104}, "ground_state": {"method": "r²SCAN", "program": "dft", "energy_above_hull_meV_per_atom": 19, "band_gap_eV": 3.71, "magnetic_order": "none"}, "notes_on_the_results": {"notes": ["With 2% less and more volume (steps of 0.02 in ln V), and the shape and atoms relaxed, the pressure changes by +2.18 and −1.98 GPa, which is a bulk modulus of 104 GPa. Each 1% of volume changes a by 0.40% and c by 0.20%.", "The r²SCAN gap changes by +78 meV when squeezed and by −80 meV when stretched, so dE/d ln V is −3.94 eV and dE/dP is 37.8 meV per GPa.", "The least direct gap changes by +88 meV when squeezed and by −87 meV when stretched, so its dE/d ln V is −4.38 eV and its dE/dP is 42.0 meV per GPa."]}, "run_times": {"this_property": ["r²SCAN relaxation in a fixed cell, 5 runs (28 atoms, 144 k-points): from 19 s (2 steps) to 31 s (5 steps) on 16 vCPUs, summing to 2.2 min.", "r²SCAN single point with band energies, 3 runs (28 atoms, 48 k-points, bands at 35 k-points): 17 to 19 s each on 16 vCPUs (AMD EPYC), summing to 53 s.", "Together these used 49 vCPU-minutes."]}}